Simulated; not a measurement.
{"formula": "FeNi2", "space_group": "Immm", "property": "magnetic moments under pressure", "method": {"name": "r²SCAN, from cells of slightly less and more volume with the shape and atoms relaxed, at 0 K", "program": "dft", "known_error": "In our tests of r²SCAN on three strongly magnetic metals, the net moment's fall with pressure was within 12% of the measured one in two of them, but three times too small in YFe₂, and in 29 crystals whose d ln m/d ln V was 1 or more, another meta-GGA found no magnetic order in half, and typically differed by a factor of two in the rest."}, "notes": ["The remaining notes are on the crystal's structure and ground state.", "r²SCAN puts the magnetic metals Cr, Fe and Co too low in energy beside many of their compounds, so one that has been made can seem unstable, most of all where that element is among its competing phases.", "r²SCAN can give a metal moments that are too large, or that the real one lacks, and can choose the wrong order."], "values": {"log_moment_slope_with_log_volume": 0.55, "hydrostatic_bulk_modulus_GPa": 202}, "structure": {"cell": {"a": 2.524, "b": 3.425, "c": 7.596}, "sites": [["Fe", "2a", 0, 0, 0], ["Ni", "4i", 0, 0, 0.333]], "relaxed_in": "r²SCAN", "starting_structure": "a calculated one from the Alexandria database"}, "ground_state": {"method": "r²SCAN", "program": "dft", "energy_above_hull_meV_per_atom": 37, "magnetic_order": "ferromagnetic"}, "notes_on_the_results": {"notes": ["With 2% less and more volume (steps of 0.02 in ln V), and the shape and atoms relaxed, in the same magnetic order, the pressure changes by +4.24 and −3.84 GPa, which is a bulk modulus of 202 GPa. Each 1% of volume changes a by 0.41%, b by 0.23% and c by 0.36%.", "The integral of the spin density's size, which is 1.63 μB per atom, changes by −1.12% when squeezed and by +1.10% when stretched, so d ln m/d ln V is 0.55. The net moment changes by −0.038 and +0.038 μB per formula unit.", "The remaining notes are on the crystal's structure and ground state.", "Another structure of this formula, one from Alexandria in space group I4_1/amd, lies 22 meV per atom below the crystal."]}, "run_times": {"this_property": ["r²SCAN relaxation in a fixed cell, 8 runs (3 atoms, 6,561 k-points, spin-polarised): from 14 s (1 step) to 27 s (3 steps) on 16 vCPUs (AMD EPYC), summing to 2.5 min."]}}